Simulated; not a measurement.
{"formula": "Cd3ZnO4", "space_group": "Pmn2_1", "property": "point defect", "of": {"defect": "Pm on Cd's site", "site": ["Cd", "2a", 0, 0.1581, 0]}, "method": {"name": "r²SCAN supercell at one k-point, searched from several starting structures in PBEsol, relaxed in VASP, given its energies by single points in our DFT code, corrected for its size, and set against HSE06's band edges, with the 4f electrons of Pm held in the core, as many as Pm³⁺ has", "program": "VASP 6.6.1 for the supercells' structures, with our DFT code for their energies, our DFT code for the band edges and the permittivity, and pydefect 0.10.1 for the correction", "known_error": "This sort of defect wasn't checked systematically, but donors' levels deeper than 0.1 eV were 0.4 eV from measured ones on average, and anion vacancies' 0.6 eV; any level at which the 4f shell of Pm gains or loses an electron is missing, and so is any charge that needs one; formation energies were 0.5 eV off for Schottky and Frenkel pairs, nearly all in halides, and a like calculation of neutral oxygen vacancies was 0.8 eV off. All those tests but the oxygen vacancies' had VASP's energies for the supercells, and not our DFT code's. The cells weren't relaxed again in our DFT code, which would usually change the energies only slightly."}, "notes": ["Only the nearest neighbours are listed, so longer bonds may be left out.", "The remaining notes are on the crystal's structure and ground state.", "The gap of an oxide of Zn, Cd, In or tetravalent Sn in r²SCAN is often half the real one."], "caution": "Some of these results are doubtful; see the notes after them.", "values": {"host_band_gap_eV": 1.3, "stable_charges": [1, 0], "further_charges_may_be_stable": true, "transition_levels": [{"charges": "+1/0", "above_valence_band_eV": 1.29, "below_conduction_band_eV": 0.01, "kind": "shallow donor"}], "formation_energy_with_fermi_level_at_valence_band_top_eV": {"+1": -1.73, "0": -0.44}, "formation_energy_with_fermi_level_in_mid_gap_eV": -1.08, "growth_for_these_energies": {"favours_the_defect": "most", "chemical_potentials_from_elements_at_0_K_eV": {"Pm": -5.42, "Cd": 0.0}, "in_equilibrium_with": ["the phases into which the crystal would decompose, in its place", "elemental Cd", "solid CdO from the Materials Project", "solid Pm₂O₃ from the Materials Project"]}}, "structure": {"cell": {"a": 7.052, "b": 6.117, "c": 5.57}, "sites": [["Cd", "2a", 0, 0.1581, 0], ["Cd", "4b", 0.2477, 0.3307, 0.498], ["Zn", "2a", 0, 0.8292, 0.4963], ["O", "2a", 0, 0.1361, 0.6028], ["O", "2a", 0, 0.8259, 0.1433], ["O", "4b", 0.233, 0.6771, 0.6003]], "relaxed_in": "r²SCAN", "starting_structure": "a calculated one from the Alexandria database"}, "ground_state": {"method": "r²SCAN", "program": "our DFT code", "energy_above_hull_meV_per_atom": 62, "magnetic_order": "none"}, "notes_on_the_results": {"notes": ["Its formation energy is below zero at every Fermi level, so either the crystal takes up this defect in bulk, or a competing phase that would limit it isn't listed.", "Charges from +1 to −1 were calculated, in a supercell of 64 atoms whose images lie 10.9 Å apart. There, at one mean-value k-point, away from Γ, VASP relaxed eleven defect structures with PBEsol, and then, with r²SCAN, the best at each charge that the defect held. A relaxation stops, often at its first step in the second functional, once it is predicted to gain under 4 meV more in the first or 8 meV in the second, and that gain is counted. One that runs out of steps may have up to 50 meV left. The size correction (after Kumagai and Oba) uses a static permittivity of 10.8 to 11.8 by axis, from our DFT code's perturbation theory with r²SCAN. That functional gives this crystal a direct gap of only 0.27 eV, so the permittivity is a rough one, from a coarse k-mesh that avoids the points of high symmetry. Of two sites it is on the one that is lowest at a charge of +1, by 0.05 eV in PBEsol. Its other charges were started only there, and on another site its levels may differ.", "Aligned by the mean electrostatic potential, HSE06's valence-band top lies 0.73 eV below r²SCAN's, and its conduction-band bottom 0.31 eV above r²SCAN's, whose gap is 0.26 eV with the supercell's settings. Unless it is said below, a deep level stays put while those edges move, so its depth changes by that edge's shift.", "The formation energies and levels are from single points in our DFT code with r²SCAN, at the same k-point, on the structures that VASP relaxed: the perfect cell's and the defect's at a charge of +1. The elements' energies are our DFT code's too, as the chemical potentials are. The structures, the spins, the orbitals that decide which states count and the band masses are VASP's. So are r²SCAN's own gap and band edges above. Our DFT code holds the 4f electrons of Pm in the core too, with an f projector that was set by agreement with VASP.", "The level (+1/0) is shallow: no deeper state of its electron was found by a search that began in PBEsol, and a hydrogen-like model with a calculated band mass of 0.11 free-electron masses binds it by roughly 0.012 eV.", "At a charge of +1, it has 4 O at 2.21 to 2.25 Å, where Cd had 4 O at 2.18 to 2.22 Å.", "These energies put the crystal 62 meV per atom above its competing phases of other formulas, so it is taken as level with them, which narrows the chemical potentials' range or fixes them.", "The 4f electrons of Pm are held in the core, so any band edge, level or trapping that they would bring is left out. At a charge of −1 the extra electrons spread widely from each of the search's usual starting structures that settled in PBEsol, whose conduction band lies too low. So four distorted starting structures were relaxed again at a k-point where that band lies 0.90 eV higher. None gave a settled structure with those electrons localised in the gap. A DX centre isn't ruled out.", "O₂ is taken as no richer than at 1000 K and 1 bar, and all else is at 0 K. No growth is in equilibrium with so unstable a crystal. Its own atoms' chemical potentials are on average 0.06 eV higher than those that are used, and one element's may be many times that, which would shift the formation energies, but not the levels."]}, "run_times": {"this_property": ["Our DFT code, r²SCAN single point (16 atoms, 48 k-points): 9 s on 4 vCPUs (AMD EPYC 9R45).", "Our DFT code, HSE06 single point (16 atoms, 64 k-points): 3.6 min on 16 vCPUs (AMD EPYC 7R43).", "Our DFT code, r²SCAN single point with band energies (16 atoms, 72 k-points, bands at 4 k-points): 23 s on 4 vCPUs (Intel Xeon 6975P-C).", "Our DFT code, r²SCAN DFPT permittivity and Born charges with their ground state (16 atoms, 36 k-points): 8.4 min on 4 vCPUs (AMD EPYC 9R45).", "Our DFT code, r²SCAN DFPT Γ-point phonons with their ground state (16 atoms, 36 k-points): 23 min on 16 vCPUs (AMD EPYC).", "pydefect, finite-size charge corrections, 10 runs: 2 to 3 s each on 4 vCPUs (AMD EPYC), summing to 26 s.", "Our DFT code, r²SCAN single point (64 atoms, 1 k-point, charged cell): 14 s on 16 vCPUs (Intel Xeon).", "Our DFT code, r²SCAN single point (64 atoms, 1 k-point): 55 s on 4 vCPUs (Intel Xeon).", "Its runs, timed or not, include those on the perfect crystal, and any on an element, but not those behind its hull of competing phases."]}}